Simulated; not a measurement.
{"formula": "SrW0.35Mo0.65O4", "space_group": "I4_1/a", "property": "random alloy", "of": {"alloy": "SrW1-xMoxO4", "x": 0.65}, "method": {"name": "r²SCAN on a special quasirandom cell of 120 atoms, at 0 K and without the entropy of mixing; the gap is HSE06's without spin–orbit coupling, self-consistent on one k-point, plus what a dense mesh adds in the end members, and with degenerate band edges averaged", "program": "The DFT code, and icet 4.0 for the arrangement", "known_error": "In our tests on 35 oxides of early transition metals to which it gave over 4 eV, HSE06's gap was always wider than the measured one, mostly an edge of absorption, by 1.0 eV on average; in 15 alloys, mostly of tetrahedral semiconductors, its bowing was 0.2 eV off on average."}, "notes": ["A point with no name holds a band edge of an end member, and in the alloy may lie on a valley's slope.", "In our tests two codes' mixing energies differed by up to 1.3 meV per atom, which here would be 0.03 eV in the interaction parameter.", "The distances are means over each shared site's 4 nearest atoms.", "The formation energy is relative to fcc Sr (ferromagnetic in r²SCAN, unlike the real metal; the moments lower that metal by about 8 meV per Sr atom), bcc Mo, bcc W and O₂ molecules.", "Coordinates of k are in the reciprocal axes of the conventional cell."], "structure": {"origin_choice": 2, "cell": {"a": 5.419, "c": 11.965}, "sites": [["Sr", "4a", 0, 0.25, 0.125], [{"W": 0.35, "Mo": 0.65}, "4b", 0, 0.25, 0.625], ["O", "16f", 0.139, 0.0142, 0.7069]], "relaxed_in": "r²SCAN", "starting_structure": "one between the relaxed SrWO4 and SrMoO4, both begun in the structure of SrWO4, which is a calculated one from the Materials Project"}, "values": {"band_gap_eV": 5.34, "band_gap_with_spin_orbit_eV": 5.32, "gap_type": "direct", "valence_top_at": "Γ", "conduction_bottom_at": "Γ", "gaps_to_the_conduction_edge_at_other_points_eV": {"near k = (0.36, 0.54, 0)": 5.57}, "bowing_at_this_x_eV": 0.86, "end_members_gaps_in_this_structure_eV": {"SrWO4": 6.07, "SrMoO4": 5.25}, "mixing_energy_meV_per_atom": 0.1, "interaction_parameter_eV_per_shared_site": 0.002, "formation_energy_eV_per_atom": -2.813, "density_g_per_cm3": 5.26, "volume_Å3_per_atom": 14.64, "volume_above_vegards_law_percent": 0.0, "mean_nearest_neighbour_distances_Å": {"W–O": 1.79, "Mo–O": 1.77}}, "ground_state": {"method": "r²SCAN", "program": "dft", "energy_above_hull_meV_per_atom": 0}, "notes_on_the_results": {"notes": ["The gap with spin–orbit coupling is HSE06's, less the 0.02 eV that the coupling takes from r²SCAN's gap in this cell.", "The structure is the supercell's average, in SrWO4's symmetry, and the atoms lie up to 0.02 Å from its sites. A learned potential took the relaxation's first steps, and DFT finished it."]}, "run_times": {"this_property": ["r²SCAN single point, 7 runs (12 atoms): from 3 s (32 k-points) to 13 s (200 k-points) on 4 vCPUs (AMD EPYC), summing to 57 s.", "r²SCAN relaxation, 2 runs (12 atoms, 75 k-points, 5 steps): 6 to 11 s each on 4 vCPUs (AMD EPYC).", "r²SCAN relaxation (120 atoms, 2×2×2 k-mesh, 4 steps): 1.8 min on 16 vCPUs (AMD EPYC).", "r²SCAN single point with band energies, 6 runs (12 atoms): from 6 s (75 k-points, bands at 3 k-points) to 12 s (75 k-points, bands at 49 k-points) on 4 vCPUs (AMD EPYC), summing to 49 s.", "r²SCAN single point with band energies (120 atoms, 1 k-point, bands at 5 k-points): 44 s on 16 vCPUs (AMD EPYC).", "r²SCAN+SOC single point with band energies, 3 runs (12 atoms): from 7 s (32 k-points, bands at 6 k-points) to 13 s (10 k-points, bands at 2 k-points) on 4 vCPUs (AMD EPYC), summing to 32 s.", "r²SCAN+SOC single point with band energies (120 atoms, 1 k-point, bands at 1 k-point): 89 s on 16 vCPUs (AMD EPYC).", "The learned potential PET-MAD, first guess at the structure, which DFT may not use (12 atoms): 11 s on 4 vCPUs (Intel Xeon).", "The learned potential PET-MAD, relaxations of the shaken end members, with the choice of their supercell (120 atoms): 36 s on 4 vCPUs (Intel Xeon).", "HSE06 single point with band energies, 4 runs (12 atoms, bands at 2 k-points): from 13 s (32 k-points) to 23 s (10 k-points) on 16 vCPUs (AMD EPYC), summing to 69 s.", "icet and the learned potential PET-MAD, search for a special quasirandom structure, and its relaxation to start DFT from (120 atoms): 25 s on 4 vCPUs (Intel Xeon).", "HSE06 single point with unfolded bands (120 atoms, 1 k-point, bands at 2 k-points): 31 min on 16 vCPUs (AMD EPYC).", "Together these used 9.9 vCPU-hours.", "Of these, the runs added for a random alloy's supercell (methods run: r²SCAN, a learned potential, HSE06, r²SCAN+SOC) used 9.8 vCPU-hours.", "A calculation may also rest on runs that weren't added for it.", "Its runs, timed or not, include those on its pure end members."]}}